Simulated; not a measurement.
{"formula": "Ti5Pt6Zn", "space_group": "Immm", "property": "magnetic moments under pressure", "method": {"name": "r²SCAN, from cells of slightly less and more volume with the shape and atoms relaxed, at 0 K", "program": "dft", "known_error": "In our tests of r²SCAN on three strongly magnetic metals, the net moment's fall with pressure was within 12% of the measured one in two of them, but three times too small in YFe₂, and in 29 crystals whose d ln m/d ln V was 1 or more, another meta-GGA found no magnetic order in half, and typically differed by a factor of two in the rest."}, "notes": ["The values leave out spin–orbit coupling.", "The remaining notes are on the crystal's structure and ground state.", "r²SCAN can give a metal moments that are too large, or that the real one lacks, and can choose the wrong order."], "caution": "The crystal's structure or ground state is in some doubt; see the notes after the results.", "structure": {"cell": {"a": 3.986, "b": 7.62, "c": 11.992}, "sites": [["Ti", "2a", 0, 0, 0], ["Ti", "4i", 0, 0, 0.3305], ["Ti", "4j", 0.5, 0, 0.1635], ["Pt", "4h", 0, 0.2447, 0.5], ["Pt", "8l", 0, 0.2512, 0.1675], ["Zn", "2d", 0.5, 0, 0.5]], "relaxed_in": "r²SCAN", "starting_structure": "a calculated one from the Alexandria database"}, "values": {"log_moment_slope_with_log_volume": 0.81, "hydrostatic_bulk_modulus_GPa": 206}, "ground_state": {"method": "r²SCAN", "program": "dft", "energy_above_hull_meV_per_atom": 37, "magnetic_order": "antiferromagnetic", "kind_of_order_is_decided_in_this_method": false}, "notes_on_the_results": {"notes": ["With 2% less and more volume (steps of 0.02 in ln V), and the shape and atoms relaxed, in the same magnetic order, the pressure changes by +4.32 and −3.92 GPa, which is a bulk modulus of 206 GPa. Each 1% of volume changes a by 0.35%, b by 0.29% and c by 0.35%.", "The integral of the spin density's size, which is 0.31 μB per atom, changes by −1.56% when squeezed and by +1.67% when stretched, so d ln m/d ln V is 0.81.", "The remaining notes are on the crystal's structure and ground state.", "The magnetic order is undecided, since the lowest states are too close to rank with confidence."]}, "run_times": {"this_property": ["r²SCAN relaxation in a fixed cell, 8 runs (24 atoms, 240 k-points, spin-polarised): from 52 s to 3.9 min (both of those: 3 steps) on 16 vCPUs (Intel Xeon), summing to 15 min."]}}